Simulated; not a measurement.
{"title": "Diffusion of Be through Re, by vacancies", "series": ["Be in elemental metals, on the host's site", "Guests in Re, on the host's site"], "method": "Plane-wave PAW DFT in our DFT code, in a neutral periodic cell of the ideal crystal, of fixed size, at 0 K, with no zero-point energy or spin–orbit coupling. The learned potential PET-OMat-S 1.0 proposed starting structures, and gives none of the values. r²SCAN relaxed them with quicker settings: a 2×2×2 k-mesh, a smearing of 0.2 eV, coarser grids, larger cores for a host's late metals, and plane waves that fade out around 390 eV. r²SCAN's energies are single points at those structures, on a 6×6×5 mesh (interpolated from a coarser one) with that cutoff at 450 eV and a search for lower electronic and magnetic states, and are extrapolated from a smearing of 0.1 eV to none. PBEsol, RPBE and optB86b-vdW gave single points on the coarse mesh, with spin only where r²SCAN has moments and with those structures stretched to each one's own lattice, and take r²SCAN's correction for the mesh.", "search": "The potential found 9 forms and tried 44 paths between them. r²SCAN then made 8 relaxations, screened the saddles that could matter by single points, and made 6 climbing-image elastic bands, from bent starts. No saddle's vibrations were calculated. The search allows one vacancy, within 5.0 Å of the guest, and at most one host atom on a wrong site, so it leaves out clusters of vacancies. This is diffusion through the perfect lattice, while in a real film grain boundaries are often much faster.", "definitions": "The migration barrier is the highest saddle of the lowest path found on which the guest can travel without end, over the defect's lowest form. The pair has to travel as a whole, so the vacancy must also get round the guest, or leave it and come back. A binding energy is positive where the two attract. The activation energies are the highest saddle over the lone guest on its site, with and without the cost of making the vacancy, and hold at low temperature while few guests are paired. But where a vacancy costs less than the binding energy, most guests on these sites are paired in equilibrium, so the one with equilibrium vacancies counts from the pair, and equals the migration barrier. Clusters aren't allowed for. A guest that prefers another sort of site has to pay that difference too. A removed host atom joins the host. A relaxation volume is by how much the defect would swell the crystal at a fixed shape (which the bulk modulus also assumes), and directions are on the conventional cell's three axes.", "known_errors": "Against measurements, the main method's activation energies were 7% off on average (0.23 eV, and at worst 32% too low, for Pt in Pt) for self-diffusion in 9 metals, and 6% off on average (0.22 eV, and at worst 17% too high, for Al in Zr) for 14 solutes in Ni, W, Ti and Zr. Differences between guests in one host were off by 0.28 eV, which is 74% of their mean size, and 10 of the 11 over 0.3 eV had the right sign. That misses our mark for the differences. The barrier wasn't checked apart from the other terms. In tests, a final mesh 1.6 times as dense moved 9 barriers by 0.01 eV on average (0.4% of their size, and 0.03 eV at most), and 21 vacancies' formation energies by 0.03 eV on average (1.4% of their size, and 0.13 eV at most). Cells of twice the size moved 14 barriers by 0.09 eV on average (3.0% of their size, and 0.39 eV at most), and 12 vacancies' formation energies by 0.07 eV on average (2.3% of their size, and 0.29 eV at most). VASP in our DFT code's place moved 7 barriers by 0.01 eV on average (0.3% of their size, and 0.02 eV at most), and 4 vacancies' formation energies by 0.01 eV on average (0.3% of their size, and 0.02 eV at most). The search can miss a lower path or form. Of 53 routes that a test searched again, twice as hard and with other potentials, 4 ended with a saddle or a resting form over 0.1 eV lower, and 2 with one that much higher, by up to 23% of the barrier. Binding energies are less sure in proportion. The denser mesh moved 7 of them by 0.03 eV on average (9% of their size, and 0.06 eV at most), and the larger cells moved 10 by 0.04 eV (10%, and 0.14 eV at most).", "host": {"name": "Re", "structure": "hexagonal close-packed", "space_group": "P6_3/mmc (194)", "r²SCAN lattice constants, Å": [2.759, 2.759, 4.46], "r²SCAN bulk modulus, GPa": 387, "supercell": "96 sites, at least 11.04 Å from their images"}, "values": {"migration barrier, eV": {"r²SCAN": 1.52, "PBEsol": 1.54, "RPBE": 1.43, "optB86b-vdW": 1.48}, "vacancy's formation energy, eV": {"r²SCAN": 3.25, "PBEsol": 3.49, "RPBE": 3.13, "optB86b-vdW": 3.33}, "activation energy with equilibrium vacancies, eV": {"r²SCAN": 4.64, "PBEsol": 4.88, "RPBE": 4.42, "optB86b-vdW": 4.67}, "binding energy of the lowest pair, eV": {"r²SCAN": 0.13, "PBEsol": 0.15, "RPBE": 0.13, "optB86b-vdW": 0.14}, "activation energy at a fixed concentration of vacancies, eV": {"r²SCAN": 1.38, "PBEsol": 1.38, "RPBE": 1.29, "optB86b-vdW": 1.34}, "r²SCAN binding energy of a pair 4.78 Å apart, partly with the quicker settings, eV": 0.03, "the path's highest hop that moves the guest": {"in which": "the guest moves 2.89 Å", "its top over the lowest pair, eV": {"r²SCAN": 1.24, "PBEsol": 1.19, "RPBE": 1.14, "optB86b-vdW": 1.11}}, "directions": "That barrier is for travel in all three dimensions.", "agreement": "r²SCAN, PBEsol, RPBE and optB86b-vdW put the migration barrier from 1.43 to 1.54 eV, a spread of 7% of r²SCAN's value."}, "rates": {"about": "Each is log₁₀ of a rate in s⁻¹, as ν exp(−E/kT) with that functional's energy. ν is 2.4 THz, the frequency in a sine-shaped well of the limiting hop's r²SCAN height, length and mass. That leaves out the entropy and the number of equivalent hops, which can add two or more decades, and an error of 0.1 eV is 0.75 decades at 400 °C.", "one pair's passages over the highest saddle": {"100 °C": {"r²SCAN": -8.1, "PBEsol": -8.4, "RPBE": -6.9, "optB86b-vdW": -7.6}, "400 °C": {"r²SCAN": 1.0, "PBEsol": 0.9, "RPBE": 1.7, "optB86b-vdW": 1.3}, "800 °C": {"r²SCAN": 5.3, "PBEsol": 5.2, "RPBE": 5.7, "optB86b-vdW": 5.4}}, "one guest atom's, with equilibrium vacancies": {"100 °C": {"r²SCAN": -50.2, "PBEsol": -53.5, "RPBE": -47.4, "optB86b-vdW": -50.7}, "400 °C": {"r²SCAN": -22.3, "PBEsol": -24.1, "RPBE": -20.7, "optB86b-vdW": -22.6}, "800 °C": {"r²SCAN": -9.4, "PBEsol": -10.5, "RPBE": -8.4, "optB86b-vdW": -9.6}}}, "the lowest form, in r²SCAN": {"form": "The guest is on a site of Re, 0.09 Å from its centre. Empty site: Re (2.8 Å from the guest).", "guest's nearest atoms' distances, Å": {"Re": [2.67, 2.67, 2.67, 2.67, 2.69, 2.7, 2.7, 2.71, 2.71, 2.71, 2.78]}, "guest's Bader charge, e": 1.37, "guest's Bader volume, Å³": 3.3, "guest's moment, μB": 0.0, "relaxation volume, Å³": -8.5, "atoms around the guest (x y z from it, Å)": "Re -1.29 -2.33 0.00; Re -2.67 -0.01 0.00; Re -1.27 -0.77 -2.22; Re -1.27 -0.77 2.22; Re 1.44 -2.28 0.00; Re 0.09 1.57 -2.19; Re 0.09 1.56 2.20; Re -1.27 2.39 0.00; Re 1.48 -0.75 2.15; Re 1.48 -0.75 -2.15; Re 1.47 2.36 0.00"}, "the highest saddle, in r²SCAN": {"on a hop in which": "an atom of Re moves 2.58 Å", "that atom's nearest atoms' distances, Å": {"Be": [2.49], "Re": [2.5, 2.54, 2.56, 2.89, 2.94, 3.06, 3.11]}, "guest's nearest atoms' distances, Å": {"Re": [2.49, 2.6, 2.61, 2.63, 2.64, 2.66, 2.69, 2.69, 2.71, 2.71, 2.91]}, "guest's Bader charge, e": 1.42, "guest's Bader volume, Å³": 2.8, "guest's moment, μB": 0.0, "relaxation volume, Å³": -8.0, "atoms around the guest (x y z from it, Å)": "Re 2.19 -0.40 -1.12; Re -2.59 -0.06 -0.08; Re -1.21 -0.84 2.15; Re -1.19 2.34 -0.10; Re 0.14 1.53 2.14; Re -1.12 -0.81 -2.27; Re 0.20 1.43 -2.27; Re -1.22 -2.40 -0.08; Re 1.53 -0.79 2.09; Re 1.55 2.23 -0.08; Re 1.47 -2.52 -0.02"}, "path": {"about": "Energies here are r²SCAN's with the quicker settings, over form A, which is the lowest with the final ones. These hops can be repeated without end, and each round advances the guest by 2.23 Å along [0 0 1] on average.", "forms": {"A": {"energy, eV": 0.0, "form": "The guest is on a site of Re, 0.09 Å from its centre. Empty site: Re (2.8 Å from the guest)."}, "B": {"energy, eV": 0.13, "form": "The guest is on a site of Re, 0.07 Å from its centre. Empty site: Re (2.8 Å from the guest)."}}, "hops": [{"from": "A", "to": "B", "in which": "an atom of Re moves 2.58 Å", "top, eV": 1.52}, {"from": "B", "to": "B", "in which": "the guest moves 2.89 Å", "top, eV": 1.2}, {"from": "B", "to": "A", "in which": "an atom of Re moves 2.58 Å", "top, eV": 1.52}]}, "run_times": ["r²SCAN relaxation of the perfect supercell, in our DFT code (96 atoms): 49 s on 16 vCPUs (AMD EPYC).", "r²SCAN single points at the full cutoff, on the fine mesh with a search for lower electronic states, and on the coarse mesh, in our DFT code, 2 runs (95 to 96 atoms): 520 to 532 s each on 16 vCPUs (AMD EPYC).", "single points in PBEsol, RPBE, optB86b-vdW, in our DFT code, 2 runs (95 to 96 atoms): 114 to 126 s each on 8 vCPUs (AMD EPYC).", "relaxations of a reference crystal or molecule in each functional, in our DFT code, 4 runs (2 atoms): 7 to 18 s each on 8 vCPUs (AMD EPYC, Intel Xeon).", "a search for forms and paths with the learned potential PET-OMat-S 1.0, which only proposes structures (95 atoms): 235 s on 8 vCPUs (AMD EPYC).", "a stretch of the search for the lowest path, which is many r²SCAN relaxations and elastic bands, in our DFT code (95 atoms): 101 s on one H100.", "r²SCAN single points at the full cutoff, on the fine mesh with a search for lower electronic states, and on the coarse mesh, in our DFT code, 5 runs (95 to 96 atoms): 32 to 41 s each on one H100.", "single points in PBEsol, RPBE, optB86b-vdW, in our DFT code, 2 runs (95 to 96 atoms): 16 to 22 s each on one H100.", "a search for single sites' forms with the learned potential PET-OMat-S 1.0, which only proposes structures, 2 runs (95 to 96 atoms): 50 to 129 s each on 4 vCPUs (AMD EPYC).", "r²SCAN relaxations of one site, in our DFT code, 2 runs (95 to 96 atoms): 41 to 63 s each on 8 vCPUs (AMD EPYC, AMD EPYC 9755)."]}